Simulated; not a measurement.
{"formula": "Ca6Pd5Sn", "space_group": "Immm", "property": "electric field gradients and quadrupole couplings", "method": {"name": "r²SCAN", "program": "our DFT code", "known_error": "In our tests on 74 crystals, 83 quadrupole couplings of various elements lay typically 10% from the measured ones, and within 25% four times in five, though small ones can be far off."}, "notes": ["The gradients are for atoms at rest. Vzz is the tensor's principal value of largest size. A coupling is the size of eQVzz/h, for the isotope's tabulated quadrupole moment Q (Stone, IAEA, INDC(NDS)-0833, 2021). A site's number counts its element's sites in the structure's order.", "Spin–orbit coupling is left out, which can move the gradients at and beside Sn. In our tests it moved some heavy elements' by next to nothing, and Bi's in Bi₂Se₃ by over half."], "caution": "Some of these results are doubtful; see the notes after them.", "values": {"sites": {"Ca1": {"Vzz_1e21_V_per_m2": -0.44, "asymmetry": 0.34, "Vzz_axis": "along a", "isotope": "43Ca", "quadrupole_coupling_size_MHz": 0.438, "highest_NQR_line_MHz": 0.093}, "Ca2": {"Vzz_1e21_V_per_m2": -0.41, "asymmetry": 0.16, "Vzz_axis": "along its bonds to Pd and Sn", "isotope": "43Ca", "quadrupole_coupling_size_MHz": 0.4, "highest_NQR_line_MHz": 0.086}, "Pd1": {"Vzz_1e21_V_per_m2": -3.0, "asymmetry": 0.56, "isotope": "105Pd", "quadrupole_coupling_size_MHz": 47.9, "highest_NQR_line_MHz": 13.6}, "Pd2": {"Vzz_1e21_V_per_m2": -0.85, "asymmetry": 0.29, "isotope": "105Pd", "quadrupole_coupling_size_MHz": 13.5, "highest_NQR_line_MHz": 3.99}, "Pd3": {"Vzz_1e21_V_per_m2": 3.38, "asymmetry": 0.81, "isotope": "105Pd", "quadrupole_coupling_size_MHz": 53.9, "highest_NQR_line_MHz": 14.7}, "Sn": {"Vzz_1e21_V_per_m2": null}}}, "structure": {"cell": {"a": 5.056, "b": 7.116, "c": 15.05}, "sites": [["Ca", "4g", 0, 0.2349, 0], ["Ca", "8l", 0, 0.2572, 0.3277], ["Pd", "2b", 0, 0.5, 0.5], ["Pd", "4i", 0, 0, 0.1679], ["Pd", "4j", 0.5, 0, 0.3419], ["Sn", "2c", 0.5, 0.5, 0]], "relaxed_in": "r²SCAN", "starting_structure": "a calculated one from the Alexandria database"}, "ground_state": {"method": "r²SCAN", "program": "our DFT code", "energy_above_hull_meV_per_atom": 72, "magnetic_order": "none"}, "notes_on_the_results": {"notes": ["In 10²¹ V/m², Vzz comes out as +3.85 (asymmetry 0.99) at Sn. That isn't given as a value, since it changes much with the k-points.", "At Ca1, a coarser mesh of k-points changes the gradient by 11%.", "At Ca2, a coarser mesh of k-points changes the gradient by 13%.", "The gradient at Pd1, Pd2 and Pd3 is what is left of large parts that cancel. In our repeats of gradients over 0.3 × 10²¹ V/m² that passed our other checks, our DFT code's and VASP's sizes differed by over a quarter at 3 of 36 sites of Pd and 12 of 55 of Pt.", "At Pd1, Pd2 and Pd3, a coarser mesh of k-points may change the gradient by up to a quarter, or by 0.04 × 10²¹ V/m² where it is small.", "Where the asymmetry is near 1, Vzz's sign and axis say little."]}, "run_times": {"this_property": ["Our DFT code, r²SCAN single point with electric field gradients (12 atoms, 648 k-points): 11 s on 16 vCPUs (AMD EPYC).", "Our DFT code, r²SCAN single point with electric field gradients (12 atoms, 320 k-points): 27 s on 4 vCPUs (AMD EPYC).", "Together these used 4.7 vCPU-minutes."]}}